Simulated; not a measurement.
{"formula": "Hg2CdTe2S", "space_group": "Cmc2_1", "property": "band gap", "method": {"name": "HSE06, without phonons or spin–orbit coupling, but for the values that name the coupling", "program": "dft"}, "notes": ["The change that spin–orbit coupling makes to the gap is from HSE06 made self-consistent with it.", "In our tests on 16 gaps under 4 eV, HSE06 with the coupling was 0.2 eV narrower than measured on average, and it can be 1 eV narrower in an ionic crystal.", "The remaining notes are on the crystal's structure and ground state.", "The ground state's two gaps alone don't show whether spin–orbit coupling has inverted the bands."], "caution": "Some of these results are doubtful; see the notes after them.", "structure": {"cell": {"a": 13.361, "b": 7.68, "c": 7.307}, "sites": [["Hg", "8b", 0.1575, 0.1805, 0], ["Cd", "4a", 0, 0.3595, 0.4562], ["Te", "8b", 0.1608, 0.1709, 0.6125], ["S", "4a", 0, 0.3436, 0.1097]], "relaxed_in": "r²SCAN+rVV10", "starting_structure": "a calculated one from the Alexandria database"}, "values": {"band_gap_eV": 0.66, "gap_type": "direct", "valence_top_at": "Γ", "conduction_bottom_at": "Γ", "least_direct_gap_eV": 0.66, "band_gap_with_spin_orbit_eV": 0.47, "least_direct_gap_with_spin_orbit_eV": 0.47}, "ground_state": {"method": "r²SCAN+rVV10", "program": "dft", "energy_above_hull_meV_per_atom": 56, "band_gap_eV": 0.21, "band_gap_with_spin_orbit_eV": 0.06, "magnetic_order": "none"}, "notes_on_the_results": {"notes": ["In so narrow a gap the coupling may have inverted the bands, which this calculation doesn't check."], "on_the_method": {"known_error": "In our tests on 27 semiconductors to which it gave under 1 eV, HSE06 missed the measured gap by 0.2 eV on average."}}, "run_times": {"this_property": ["HSE06 single point, 2 runs (12 atoms): 19 s (3×3×3 k-mesh) and 28 s (48 k-points) on 16 vCPUs (AMD EPYC).", "HSE06 single point with band energies, 2 runs (12 atoms): 52 s (48 k-points, bands at 4 k-points) and 72 s (3×3×3 k-mesh, bands at 5 k-points) on 16 vCPUs.", "HSE06+SOC single point (12 atoms, 3×3×3 k-mesh): 3.4 min on 32 vCPUs (Intel Xeon).", "HSE06+SOC single point with band energies (12 atoms, 3×3×3 k-mesh, bands at 5 k-points): 6.2 min on 16 vCPUs (AMD EPYC).", "Together these used 4.2 vCPU-hours."]}}